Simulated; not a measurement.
{"formula": "SrGa2O4", "space_group": "P2_1", "property": "piezoelectric response", "method": {"name": "r²SCAN, from the Berry phases and stresses of strained cells, the Born charges and the vibrations at Γ, at 0 K", "program": "dft", "known_error": "In our tests of r²SCAN on three crystals like wurtzite, d₃₃ was 2 to 20% from the measured one, and a soft crystal's coefficients, or those whose electrons' and atoms' parts largely cancel, can be much further off."}, "notes": ["The coefficients are the independent ones of one domain, in Voigt's notation, with x along a and y in the plane of a and b. e is for a held strain, and d for a free crystal. Both change sign in the inverted crystal.", "The remaining notes are on the crystal's structure and ground state.", "The gap in r²SCAN is typically 20 to 30% too narrow, by our tests."], "caution": "The crystal's structure or ground state is in some doubt; see the notes after the results.", "structure": {"cell": {"a": 5.316, "b": 8.984, "c": 8.496, "beta": 93.77}, "sites": [["Sr", "2a", 0.1964, 0, 0.0361], ["Sr", "2a", 0.2459, 0.008, 0.49], ["Ga", "2a", 0.1927, 0.6756, 0.3242], ["Ga", "2a", 0.2239, 0.6726, 0.7159], ["Ga", "2a", 0.2694, 0.3449, 0.2024], ["Ga", "2a", 0.2942, 0.333, 0.8094], ["O", "2a", 0.0627, 0.7931, 0.852], ["O", "2a", 0.0894, 0.4841, 0.7298], ["O", "2a", 0.0961, 0.7361, 0.5201], ["O", "2a", 0.1165, 0.1568, 0.7898], ["O", "2a", 0.3419, 0.4925, 0.3469], ["O", "2a", 0.3694, 0.4075, 0.0103], ["O", "2a", 0.3944, 0.8293, 0.2699], ["O", "2a", 0.4293, 0.1685, 0.2643]], "relaxed_in": "r²SCAN", "starting_structure": "a guess, made by putting other elements into another crystal's structure, and relaxing or resizing it with learned potentials"}, "values": {"largest_longitudinal_e_C_per_m2": 1.05, "largest_longitudinal_d_pC_per_N": 12.3, "largest_shear_d_pC_per_N": 15.2, "size_of_hydrostatic_d_pC_per_N": 7.2, "largest_longitudinal_g_mV_m_per_N": 125, "largest_thickness_coupling_k2_percent": 9.8, "largest_shear_thickness_coupling_k2_percent": 6.7, "largest_clamped_film_e31f_C_per_m2": 0.66, "largest_harvesting_figure_GPa": 4.7, "e_C_per_m2": {"e14": -0.17, "e16": -0.11, "e21": 0.02, "e22": -1.05, "e23": -0.29, "e25": -0.12, "e34": 0.17, "e36": -0.08}, "d_pC_per_N": {"d14": -3.7, "d16": -3.1, "d21": 7.0, "d22": -12.3, "d23": -2.0, "d25": -4.4, "d34": 3.9, "d36": -2.5}, "elastic_constants_GPa": {"C11": 143, "C12": 69.1, "C13": 51.0, "C22": 121, "C23": 35.6, "C33": 103, "C44": 44.1, "C55": 49.0, "C66": 34.9, "C15": 8.0, "C25": -3.3, "C35": 1.7, "C46": 0.7}}, "ground_state": {"method": "r²SCAN", "program": "dft", "energy_above_hull_meV_per_atom": 7, "magnetic_order": "none"}, "notes_on_the_results": {"notes": ["The longitudinal e is largest in size along b, at −1.05 C/m². Of that, +0.14 comes from the electrons with the atoms held, and −1.19 from the atoms' shifts.", "A plate's most nearly longitudinal thickness vibration has a coupling k² of up to 9.8%, with the plate's normal along b. Along it, the static permittivity with the cell held is 9.5, and the stiffness against stretching is 121 GPa. A shear thickness vibration's k² is up to 6.7%, with the normal along (x, y, z) = (0.61, 0.79, −0.04). Its motion is along (x, y, z) = (0.75, −0.63, −0.18), with an e of 0.43 C/m² in size and a stiffness at zero field of 30.3 GPa. The static permittivity along that normal is 9.6.", "In a film that its substrate holds in the plane, the transverse coefficient e₃₁,f, which is the charge on its faces for a stretch in the plane, is up to 0.66 C/m² in size, with the film's normal along b. With that normal, e₃₁,f is +0.66 C/m² for a stretch along (x, y, z) = (0.97, 0.00, −0.23), against −0.02 for one across that. Of the +0.66, −0.08 comes from the electrons with the atoms held, and +0.74 from the atoms' shifts. The harvesting figure e₃₁,f²/ε is up to 4.7 GPa, with the normal along b, where the film's relative permittivity is 10.6.", "In size, the largest longitudinal d is 12.3 pC/N, along b. The largest voltage coefficient g of a plate with electrodes on its faces, which is d over the free crystal's permittivity, both along its normal, is 125 mV m/N, along b. The largest shear coefficient of any cut is 15.2 pC/N in size, with the field along (x, y, z) = (−0.57, 0.81, 0.15), and the shear in a plane that contains the field. The hydrostatic coefficient, which is the polarisation that an equal pressure on all sides gives, is 7.2 pC/N in size. For a field along the polar axis, in whichever sense gives the larger result, the least of the three principal strain coefficients is −7.6 pC/N.", "The remaining notes are on the crystal's structure and ground state.", "The crystal lies 7 meV per atom above another structure of this formula, one from the Materials Project in space group P2_1/c."]}, "run_times": {"this_property": ["r²SCAN DFPT Γ-point phonons, permittivity and Born charges with their ground state (28 atoms, 24 k-points, further k-points of its own for the field's response): 6.7 min on 16 vCPUs (Intel Xeon).", "r²SCAN single point with Berry-phase polarisation, 5 runs (28 atoms, 45 k-points): 34 to 42 s each on 4 vCPUs (AMD EPYC), summing to 3.2 min.", "r²SCAN single point with Berry-phase polarisation, 4 runs (28 atoms, 45 k-points): 16 to 27 s each on 16 vCPUs, summing to 79 s.", "Together these used 2.4 vCPU-hours."]}}